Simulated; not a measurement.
{"formula": "TaNb5Sb2", "space_group": "P-4m2", "property": "surface energy and work function", "of": {"face": "(1 0 1)", "terminations": ["2 Sb, with TaNb at 0.93 Å beneath it as cut", "2 Nb, with 2 Nb at 0.93 Å and TaNb at 1.87 Å beneath it as cut"]}, "method": {"name": "r²SCAN on a slab", "program": "dft", "known_error": "In our r²SCAN tests, work functions were 0.2 eV too low on average and up to 0.7 (37 faces of 16 crystals), and five elements' mean surface energies within 21% of measurement; compounds' are untested."}, "notes": ["The surface stress is rough: in our test on one face of a metal, it went from 0.8 to 1.9 N/m with the mesh and the thickness.", "The cut breaks 27.9 Nb–Sb (2.95 to 2.96 Å), 17.8 Nb–Nb (2.64 to 3.25 Å), 7.6 Ta–Nb (2.64 to 3.23 Å) and 2.5 Ta–Sb (2.95 Å) bonds per nm², for the two new faces together.", "The slab's two sides differ, so its energy and stress are their means, and any pair of numbers is in the order of the terminations.", "The slab is bare and stoichiometric. A learned potential (PET-OMat) chose its cut and starting positions, from which r²SCAN relaxed it, with its middle held. A reconstruction may have been missed, and no other thickness was tried.", "The values leave out spin–orbit coupling."], "values": {"mean_surface_energy_J_per_m2": 2.07, "work_function_eV": [4.43, 3.54], "mean_tensile_surface_stress_averaged_over_directions_N_per_m": 3.0, "outer_atoms_move_out_from_slab_middle_A": [{"Sb": -0.07}, {"Nb": -0.15}]}, "structure": {"cell": {"a": 5.274, "c": 5.288}, "sites": [["Ta", "1a", 0, 0, 0], ["Nb", "1d", 0, 0, 0.5], ["Nb", "4k", 0.2496, 0.5, 0.2487], ["Sb", "2g", 0, 0.5, 0.7493]], "relaxed_in": "r²SCAN", "starting_structure": "a calculated one from the Open Quantum Materials Database", "slab": {"atoms": 24, "thickness_A": 11.2, "surface_cell": {"a": 5.27, "b": 7.47, "gamma": 90.0}}}, "ground_state": {"method": "r²SCAN", "program": "dft", "energy_above_hull_meV_per_atom": 1, "magnetic_order": "none"}, "notes_on_the_results": {"notes": ["Another cut of this face gives 2.09 J/m², as the mean of its two sides."]}, "run_times": {"this_property": ["The learned potential PET-OMat, first guess at the structure, which DFT may not use (8 atoms): 11 s on 4 vCPUs (AMD EPYC).", "The learned potential PET-OMat, screening and relaxations of candidate slabs, 4 runs (at most 112 atoms): from 41 s (1 face) to 3.3 min (12 faces) on 16 vCPUs (AMD EPYC), summing to 5.7 min.", "r²SCAN relaxation in a fixed cell, 6 runs (cell with vacuum): from 35 s (24 atoms, 35 k-points, 6 steps) to 2.7 min (48 atoms, 25 k-points, 7 steps) on 16 vCPUs (Intel Xeon), summing to 7.8 min.", "r²SCAN single point, 8 runs: from 47 s (16 atoms, 832 k-points) to 3.0 min (48 atoms, 64 k-points, cell with vacuum) on 16 vCPUs (Intel Xeon), summing to 10 min.", "r²SCAN single point, 3 runs (8 atoms): from 57 s (1,573 k-points) to 2.6 min (1,584 k-points) on 4 vCPUs (Intel Xeon), summing to 5.1 min.", "Together these used 6.7 vCPU-hours.", "These runs were for 6 cuts of its faces together."]}}